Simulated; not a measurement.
{"formula": "YCu5", "space_group": "P6/mmm", "property": "relaxed structure and formation energy", "method": {"name": "r²SCAN", "program": "dft", "known_error": "On alloys and other crystals with few anions or none in our tests, it missed measured formation enthalpies by 0.05 eV per atom and volumes by 1.5% on average."}, "notes": ["A learned potential took the relaxation's first steps, and DFT finished it. No distortion of lower symmetry was looked for, except any that an order of spins or orbitals brings, so the crystal may be unstable against one.", "The hull is built from a list of measured and predicted phases of these elements, in the same method. Most of those were relaxed by a learned potential and then loosely by DFT, which in a few left the potential's cell as it was.", "In our tests the cohesive energies of 22 transition metals missed by 0.4 eV per atom on average, and a compound carries its elements' errors in proportion.", "The states at the Fermi level are averaged over about 0.1 eV.", "A label such as Cu1 counts that element's sites, in the structure's order.", "The formation energy is relative to hcp Y (ferromagnetic in r²SCAN, unlike the real metal; the moments lower it by about 40 meV per atom) and fcc Cu."], "caution": "Some of these results are doubtful; see the notes after them.", "structure": {"cell": {"a": 4.999, "c": 4.032}, "sites": [["Y", "1a", 0, 0, 0], ["Cu", "2c", "1/3", "2/3", 0], ["Cu", "3g", 0.5, 0, 0.5]], "relaxed_in": "r²SCAN", "before_relaxation": {"source": "a measured one from the Crystallography Open Database", "space_group": "P6/mmm", "cell": {"a": 5.005, "c": 4.097}, "sites": [["Y", "1a", 0, 0, 0], ["Cu", "2c", "1/3", "2/3", 0], ["Cu", "3g", 0.5, 0, 0.5]]}}, "values": {"formation_energy_eV_per_atom": -0.194, "energy_above_hull_meV_per_atom": 0, "cohesive_energy_eV_per_atom": 4.13, "band_gap_eV": 0.0, "states_at_fermi_level_per_eV_per_atom": 0.47, "unenhanced_sommerfeld_coefficient_mJ_per_K2_per_mol_of_atoms": 1.1, "density_g_per_cm3": 7.74, "volume_Å3_per_atom": 14.54, "magnetic_order": "none", "dimensions_of_bonding": 3, "is_polar": false, "nearest_neighbours_Å": {"Cu–Cu": 2.48, "Y–Cu": 2.89}, "neighbours": {"Y": "18 Cu (6 at 2.89 and 12 at 3.21 Å)", "Cu1": "9 Cu (6 at 2.48 and 3 at 2.89 Å) and 3 Y at 2.89 Å", "Cu2": "8 Cu (4 at 2.48 and 4 at 2.50 Å) and 4 Y at 3.21 Å [icosahedron]"}, "lowest_mixture_of_other_formulas": [{"formula": "YCu6", "space_group": "Pnma", "share_of_atoms": 0.875, "formation_energy_eV_per_atom": -0.147, "structure_is_by_analogy": true}, {"formula": "YCu2", "space_group": "Imma", "share_of_atoms": 0.125, "formation_energy_eV_per_atom": -0.244, "structure_is_from": "the Materials Project"}], "energy_above_that_mixture_meV_per_atom": -34}, "measured": ["Measured at an unlisted temperature: a = 5.005 Å and c = 4.097 Å (Acta Crystallographica B 27, 1085, 1971; COD 2106139). The relaxed volume is 1.8% smaller.", "Measured: volume 14.76 Å³/atom (diffraction)."], "notes_on_the_results": {"notes": ["Learned potentials relaxed some other structures of this formula and put them higher, and DFT didn't calculate them, so one may still be lower. The nearest is in space group F-43m, and is estimated to lie about 30 meV per atom higher.", "The relaxed crystal is itself among the listed phases, one from the Materials Project, and the Materials Project or the COD lists a sample in its space group.", "No lower state came from starting with parallel spins."]}, "run_times": {"relaxation_and_ground_state": ["r²SCAN single point, 5 runs (6 atoms): from 5 s (441 k-points, light settings) to 19 s (441 k-points, spin-polarised, light settings) on 4 vCPUs, summing to 66 s.", "r²SCAN relaxation (6 atoms, 576 k-points, 4 steps): 24 s on 4 vCPUs (Intel Xeon).", "r²SCAN single point with band energies (6 atoms, 640 k-points, bands at 209 k-points): 16 s on 4 vCPUs (AMD EPYC).", "Together these used 7.1 vCPU-minutes."]}}